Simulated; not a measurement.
{"material": "amorphous Y₀.₆Ge₀.₄O₁.₇ on 4H-SiC", "family": "amorphous insulators on GaN and silicon carbide", "design": {"channel": "4H-SiC", "host": "Y", "guest": "Ge", "share": 0.4, "nitrogen": 0}, "what": "band alignment of amorphous Y₀.₆Ge₀.₄O₁.₇ on 4H-SiC(0001)", "method": "The line-up is the mean of 10 stacks in r²SCAN, and the insulator's edges are the median of 6 vibrating cells in dielectric-dependent PBE0. All were quenched with the learned potential PET-MAD. The channel's edges are HSE06's, with spin–orbit coupling. The code is our DFT code, but for the channel's lattice and spin–orbit shift and the permittivity, which are VASP's. The interfaces are abrupt, with no interlayer. A stack has a gap if r²SCAN gives it over 0.3 eV at its one k-point. The others are averaged in, and the barriers are unsound if they are the majority. The optical permittivity is from r²SCAN in VASP.", "check_against_measurements": {"summary": "Barriers for holes were compared with 18 photoemission values from three groups, mostly of simple oxides on GaN. A change of insulator within one group's values was 0.63 eV off, against 1.03 eV for predicting no change, but among the metal oxides alone it was hardly better than predicting no change. Barriers for electrons failed the same check (1.6 eV off, no better than no change), and oxynitrides, the interface's own dipole and the other properties are unchecked.", "properties": {"barrier for holes": {"bar": "missed, with an error in a change of 0.63 eV, where 0.5 was allowed and predicting no change gives 1.03", "least_change_taken_as_resolved": "0.65 eV"}}, "failed": {"barrier for electrons": "an error in a change of 1.63 eV, against a bar of 0.50 and 1.60 for predicting no change"}}, "known_limit": "Against 12 measured cases on GaN and SiC, ten of this method's conduction edges were within about 0.8 eV, as often high as low. MgO's was about 3 eV too low, and that of an oxide of Al and Ti 1.5 eV too high. So a change in the barrier for electrons between insulators was no better than predicting none.", "caveats": ["By our own rule, a cell is partly crystallised if its cations' strongest Bragg peak is over half a perfect crystal's. Glassy ones have 0.15 to 0.4 of it, and some lie between.", "The hybrid's gaps of these glasses can miss those of real films by about 2 eV either way. Silica's is 9.9 eV against a measured 8.9 (Afanas'ev and Stesmans, 2000), and MgO's barriers on GaN are 2.3 eV for holes and 0.1 for electrons, against a measured 1.2 and 2.8 (Supardan and colleagues, 2019)."], "percent_of_stacks_with_a_gap": 40.0, "channel_gap_ev": 3.137, "values": {"electron_barrier_ev": null, "hole_barrier_ev": null, "insulator_gap_ev": 5.757, "density_g_cm3": 4.705, "optical_permittivity": 3.373}, "standard_errors_of_sampling": {"electron_barrier_ev": 0.205, "hole_barrier_ev": 0.2, "insulator_gap_ev": 0.146, "density_g_cm3": 0.079, "optical_permittivity": 0.052}, "partly_crystallised_but_counted_with_the_rest": {"stacks": "0 of 10", "cells_of_the_glass": "0 of 6"}, "definitions": "The barrier for holes is the channel's valence edge less the insulator's, and that for electrons is the insulator's conduction edge less the channel's. By our own rule, the glass's valence edge passes over one filled level for every 20 anions, which in oxides usually puts it 0.2 to 0.7 eV under the highest, and with nitrogen can put it further. Its conduction edge passes over up to as many empty levels that are spread over fewer than ten atoms.", "notes_on_the_results": {"why_null": "Most of this design's stacks have no gap, so charge can cross their interfaces and pin the line-up. The mean barriers are left null, as are those of each stack with no gap."}, "run_times": ["r²SCAN and HSE06 on the channel's crystal in our DFT code (8 atoms): 8 s on 16 vCPUs (Intel Xeon).", "melt, quench and vibrations of the glass with PET-MAD, 6 runs (108 atoms): 858 to 2,234 s each on 4 vCPUs (AMD EPYC, Intel Xeon).", "r²SCAN relaxation of the glass in our DFT code, 6 runs (108 atoms): 226 to 385 s each on 16 vCPUs (AMD EPYC, Intel Xeon).", "levels of the glass in our DFT code, once with HSE06 and twice with dielectric-dependent PBE0, 6 runs (108 atoms): 315 to 548 s each on 16 vCPUs (AMD EPYC).", "melt and quench of the insulator on the channel with PET-MAD, 10 runs (280 atoms): 700 to 2,148 s each on 16 vCPUs (AMD EPYC, Intel Xeon).", "r²SCAN relaxation of the stack in our DFT code, 10 runs (376 atoms): 176 to 709 s each on 16 vCPUs (AMD EPYC, Intel Xeon)."]}